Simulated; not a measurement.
{"formula": "CoPt3Cu2", "space_group": "Cmmm", "property": "plasma frequency and Fermi velocity", "method": {"name": "r²SCAN", "program": "The DFT code and BoltzTraP2 26.3.1", "known_error": "In our tests on 28 metals, its plasma frequencies missed the measured ones by 13% in the median and were mostly too high, most of all in the magnets Fe and FeSn, at 1.7 and 2.6 times the measured."}, "notes": ["BoltzTraP2 interpolated the bands from 12032 irreducible k-points. The sums over the Fermi surface are at 300 K, without spin–orbit coupling. The plasma frequency is Drude's, unscreened. All electrons are taken to have one mean free path λ, which isn't calculated. Correlations that make electrons heavier are left out.", "These are the figures of the magnetic order that is given, and can change much with that order.", "The remaining notes are on the crystal's structure and ground state.", "r²SCAN puts the magnetic metals Cr, Fe and Co too low in energy beside many of their compounds, so one that has been made can seem unstable, most of all where that element is among its competing phases.", "r²SCAN can give a metal moments that are too large, or that the real one lacks, and can choose the wrong order."], "structure": {"cell": {"a": 3.856, "b": 11.589, "c": 7.248}, "sites": [["Co", "4i", 0, 0.1682, 0], ["Pt", "4k", 0, 0, 0.2491], ["Pt", "8n", 0, 0.3334, 0.2473], ["Cu", "2b", 0.5, 0, 0], ["Cu", "2c", 0.5, 0, 0.5], ["Cu", "4j", 0, 0.1674, 0.5]], "relaxed_in": "r²SCAN", "starting_structure": "a calculated one from the Alexandria database"}, "values": {"plasma_frequency_eV": 4.02, "rms_fermi_velocity_1e5_m_per_s": 4.39, "resistivity_times_mean_free_path_1e-16_ohm_m2": 14.7, "lowest_plasma_frequency_eV": 3.44, "highest_plasma_frequency_eV": 4.45, "resistivity_times_mean_free_path_along_best_axis_1e-16_ohm_m2": 11.8, "resistivity_times_mean_free_path_along_worst_axis_1e-16_ohm_m2": 20.4}, "ground_state": {"method": "r²SCAN", "program": "dft", "energy_above_hull_meV_per_atom": 15, "magnetic_order": "antiferromagnetic"}, "notes_on_the_results": {"notes": ["The plasma frequency is 4.45 eV along a, 4.10 along b and 3.44 along c, with a root mean square of 4.02. On their own k-mesh, these sums have 0.43 states per eV and atom at the Fermi level.", "The resistivity times λ is 11.8 × 10⁻¹⁶ Ω m² along a, 14.1 along b and 20.4 along c, with a harmonic mean of 14.7."]}, "run_times": {"this_property": ["r²SCAN single point with band energies, 114 runs (24 atoms, 324 k-points, spin-polarised): from 82 s (bands at 211 k-points) to 5.8 min (bands at 212 k-points) on 16 vCPUs, summing to 6.2 h.", "BoltzTraP2, band interpolation and Boltzmann transport, 5 runs (24 atoms, 30 bands): from 5 s (44 irreducible k-points) to 36 s (1,961 irreducible k-points) on 4 vCPUs (AMD EPYC), summing to 63 s.", "BoltzTraP2, band interpolation and Boltzmann transport, 2 runs (24 atoms, 30 bands): 2.3 min (5,719 irreducible k-points) and 10 min (12,032 irreducible k-points) on 32 vCPUs.", "Together these used 106 vCPU-hours."]}}